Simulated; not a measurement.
{"formula": "CrH2P3O10·2H2O", "space_group": "P2/c", "property": "lattice thermal conductivity", "of": {"temperature_K": 300}, "method": {"name": "harmonic phonons by finite displacements in r²SCAN+U+rVV10", "program": "Our DFT code for the forces and phonopy 4.13 for the interpolation, with our own scripts for the force constants and sums", "known_error": "In our tests of r²SCAN, 11 of 136 crystals with a measured structure had an imaginary mode, and in 7 crystals whose lowest mode was at 20i to 73i cm⁻¹, VASP's lay within 9 cm⁻¹ of it."}, "notes": ["Wavevectors q are in the reciprocal axes of the conventional cell.", "The remaining notes are on the crystal's structure and ground state.", "In our tests on oxides, the gap in r²SCAN with a U missed measured ones by 0.5 eV on average, and was about as often too wide as too narrow.", "r²SCAN+U+rVV10 can choose the wrong magnetic order, or give one to a crystal that really has none."], "caution": "The crystal's structure or ground state is in some doubt; see the notes after the results.", "structure": {"cell": {"a": 7.821, "b": 4.896, "c": 11.789, "beta": 96.15}, "sites": [["Cr", "2a", 0, 0, 0], ["H", "4g", 0.2991, 0.0933, 0.3733], ["H", "4g", 0.4768, 0.0428, 0.8612], ["H", "4g", 0.5037, 0.3791, 0.3645], ["P", "2e", 0, 0.7533, 0.25], ["P", "4g", 0.2276, 0.4914, 0.0967], ["O", "4g", 0.0768, 0.0868, 0.8512], ["O", "4g", 0.1467, 0.3235, 0.5041], ["O", "4g", 0.145, 0.4426, 0.7142], ["O", "4g", 0.2026, 0.1908, 0.0751], ["O", "4g", 0.4104, 0.1229, 0.3464], ["O", "4g", 0.4209, 0.4446, 0.6243]], "relaxed_in": "r²SCAN+U+rVV10 (U = 1 eV on Cr)", "starting_structure": "a calculated one from the Materials Cloud three-dimensional crystals database, as copied in the data set Massive Atomic Diversity"}, "values": {"conductivity_W_per_m_K": null}, "ground_state": {"method": "r²SCAN+U+rVV10", "program": "our DFT code", "energy_above_hull_meV_per_atom": 9, "magnetic_order": "ferromagnetic", "kind_of_order_is_decided_in_this_method": false}, "notes_on_the_results": {"notes": ["No conductivity was calculated, since the Boltzmann equation needs every phonon to be real.", "There are imaginary modes at 1 of the 8 wavevectors that were calculated. The lowest calculated mode is 27i cm⁻¹ at q = (1/2, 0, 0). It has 58% of its kinetic energy on O, 23% on P and 15% on Cr, and moves the atoms mostly along b. H moves furthest. So the crystal would distort at 0 K, unless zero-point motion prevents it. Heat can make such a structure stable, which harmonic phonons can't show. The interpolation between the waves goes down to 41i cm⁻¹, which may be its own error.", "The remaining notes are on the crystal's structure and ground state.", "The magnetic order is undecided, since the lowest states are too close to rank with confidence.", "The gap depends on the order: in r²SCAN+U+rVV10 and on the same k-points, another state, with opposed spins and no net moment, has a gap that is 0.06 eV wider."]}, "run_times": {"this_property": ["Our DFT code, r²SCAN+U+rVV10 single point, 308 runs (spin-polarised): from 15 s (44 atoms, 32 k-points) to 3.8 min (88 atoms, 16 k-points) on 16 vCPUs, summing to 6.1 h.", "Our DFT code, PBEsol+U single point (44 atoms, 24 k-points, spin-polarised): 15 s on 16 vCPUs (Intel Xeon).", "Our DFT code, PBEsol+U relaxation, 2 runs (44 atoms, spin-polarised): 19 s (96 k-points, 2 steps) and 75 s (24 k-points, 13 steps) on 16 vCPUs.", "Our DFT code, PBEsol+U single point with band energies, 3 runs (44 atoms, 96 k-points, spin-polarised): from 25 s (bands at 43 k-points) to 39 s (bands at 76 k-points) on 16 vCPUs, summing to 1.7 min.", "Our DFT code, PBEsol+U DFPT permittivity and Born charges with their ground state (44 atoms, 24 k-points, further k-points of its own for the field's response, spin-polarised): 66 s on 16 vCPUs (Intel Xeon).", "phonopy, phonon spectrum and thermal properties from given force constants (44 atoms): 21 s on 4 vCPUs (AMD EPYC).", "phonopy, phonon density of states from given force constants (44 atoms): 7 s on 4 vCPUs (AMD EPYC).", "Together these used 99 vCPU-hours."]}}